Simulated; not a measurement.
{"compound": "Ru(C9H5F3N3)2(CO)2", "formula": "C20H10F6N6O2Ru", "g_per_mol": 581.4, "ligands_with_charges_guessed_from_their_bond_lengths": {"C9H5F3N3": "FC(F)(F)c1cc(-c2ccccn2)[n-]n1, bound by 2 N", "CO": "[C-]#[O+], bound by 1 C"}, "crystal": "The start is a measured structure (at 295 K, Wu et al., 2003, doi:10.1021/om034037e; COD 4062380). As it's used here, it's in Pbca and is made of molecules, with 8 C20H10F6N6O2Ru in a primitive cell.", "method": "Plane-wave PAW DFT in VASP 6.6.1, at 520 eV, without spin–orbit coupling. rev-vdW-DF2 relaxed the crystal, with its cell and in its starting symmetry unless a mode at Γ proved clearly unstable, and the free molecule. r²SCAN-D4, r²SCAN+rVV10 and, in all but the dearest crystals, PBE0-D4 are single points on those structures. The compound is taken to stay this crystal and to evaporate whole: melting, other crystal forms, the loss of a ligand and decomposition weren't calculated, so a value doesn't show that it can be sublimed. Each molecule is in a cube that keeps it over 9 Å from its images, with a dipole correction. The crystal's k-mesh is 2×1×1 for its energies, in a primitive cell of 13.3×16.9×18.3 Å, and repeats over at least 10.5 Å for its relaxation. PBE0's exact exchange is cut off at 7 Å in both phases. No larger or smaller molecule was tried in the vapour. Its vibrations weren't calculated, so it has no vapour pressure, and the crystal's stability is untested.", "known_errors": ["In a check against measurements, rev-vdW-DF2 met our marks for enthalpies and temperatures, but missed our mark for changes between like compounds. They're mostly halides, carbonyls, cyclopentadienyls and β-diketonates, with no amide or alkoxide. Some vibrations, single points and gases' shapes were redone after its first scores.", "On 69 measured crystals the enthalpy's mean error was 13% in rev-vdW-DF2, 13% in r²SCAN-D4, 19% in r²SCAN+rVV10 and 11% in PBE0-D4, with biases of +8%, +3%, +17% and +3%. Part of that is the measurements', as two of one compound differ by 13% on average, in the 39 that have several. In rev-vdW-DF2 the change between 92 like pairs was off by 14 kJ/mol (81% of its mean size), with the right sign in 40 of the 53 changes of 10 kJ/mol or more.", "On 29, the kelvins at which a measured pressure is reached were off by 8%, 12%, 8% and 12%, in that order of methods, and the pressures by a mean 1.0, 1.6, 1.0 and 1.7 powers of ten. For the 16 metal-organics, hypothetical packings included, log10 of the calculated pressure over the measured one averaged +1.2, +1.9, +0.1 and +2.4, and 9 M(acac)3's entropies of sublimation were 12 to 20% too high, which r²SCAN+rVV10's high enthalpies offset.", "Hypothetical packings were off by 24% in 25 enthalpies and 15% in 6 temperatures, in rev-vdW-DF2. The worst temperature, ZrBr4's, was off by -44%.", "A second DFT program, our DFT code, repeated 44 early crystals' static energies on the same structures. It differed by a mean 1.5% in r²SCAN+rVV10, but was always lower in rev-vdW-DF2: by 4 to 7% for compounds with carbon, and by up to 18% for halides.", "In small crystals, 680 eV (six tested) or finer grids (five) moved the static energies by 0.6% at most. Another 3 Å on the least vacuum and the mesh's least repeat (eleven) moved them by up to 0.3%, or 2% in SbI3. A larger cell for the vibrations moved six crystals' entropies by up to 1.6%, and their lowest optical modes by up to 7%, but in 39 whose first cell had forces of over 0.04 eV/Å it moved the entropy by up to 6%, and in 17 of those a low mode by 10 to 58%. ", "For a random 30 early molecules of over 35 atoms, a longer search of the gas's shapes, from another seed, gained at most 0.6 kJ/mol (0.3% of the static energy). "], "spin": {"net_unpaired_electrons": "0", "about": "No other spin of the crystal's own molecule was calculated."}, "sublimation": [{"change": "Ru(C9H5F3N3)2(CO)2, crystal → Ru(C9H5F3N3)2(CO)2, gas", "static_energy_kJ_per_mol": {"rev-vdW-DF2": 170.4, "r²SCAN-D4": 167.2, "r²SCAN+rVV10": 188.3, "PBE0-D4": 162.2, "range": "26.1 kJ/mol, 15% of their mean size"}, "enthalpy_at_298_K_kJ_per_mol_guessed_as_2RT_less": {"rev-vdW-DF2": 165.4, "r²SCAN-D4": 162.3, "r²SCAN+rVV10": 183.3, "PBE0-D4": 157.3, "range": "26.0 kJ/mol, 16% of their mean size"}}], "parts_of_the_first_static_energy_kJ_per_mol": {"parting_the_rigid_molecules_in_rev-vdW-DF2": 179.4, "their_relaxing_in_the_gas_in_rev-vdW-DF2": -9.0, "the_D4_term_of_r²SCAN-D4": 97.5, "the_D4_term_of_PBE0-D4": 162.3}, "in_rev-vdW-DF2": {"mean_bonds_Å": {"measured": {"Ru–C": 1.885, "Ru–N": 2.095}, "relaxed_crystal": {"Ru–C": 1.871, "Ru–N": 2.102}, "gas": {"Ru–C": 1.877, "Ru–N": 2.098}}, "crystal": {"density_g_per_cm3": 1.879, "short_contacts_between_molecules_Å": {"N···H": 2.38, "F···H": 2.33, "H···H": 2.1, "Ru···C": 4.22}, "space_group": "Pbca", "hall_symbol": "-P 2ac 2ab", "cell_Å_and_degrees": [13.309, 18.292, 16.88, 90.0, 90.0, 90.0], "fractional_sites": "Ru 0.1039 0.0661 0.2079; F 0.8869 0.9026 0.5045; F 0.8932 0.8413 0.3928; F 0.0286 0.8512 0.4655; F 0.2611 0.2805 0.9847; F 0.2710 0.1928 0.8970; F 0.1434 0.2688 0.8931; O 0.2814 0.1354 0.2922; O 0.2209 0.9293 0.1665; N 0.0447 0.9575 0.3414; N 0.1853 0.1580 0.0655; N 0.0450 0.0252 0.3112; N 0.1159 0.1148 0.0981; N 0.0151 0.1562 0.2498; N 0.9705 0.0294 0.1487; C 0.2156 0.1081 0.2583; C 0.1765 0.9825 0.1812; C 0.8925 0.2627 0.3157; C 0.7918 0.0027 0.0694; C 0.9474 0.2774 0.2469; C 0.8138 0.9659 0.1398; C 0.9010 0.1948 0.3519; C 0.8610 0.0516 0.0381; C 0.9246 0.0260 0.4039; C 0.0475 0.1551 0.9847; C 0.9741 0.0681 0.3469; C 0.0316 0.1111 0.0514; C 0.0084 0.2226 0.2159; C 0.9037 0.9810 0.1780; C 0.9625 0.1418 0.3174; C 0.9514 0.0639 0.0785; C 0.9720 0.9579 0.3979; C 0.1444 0.1827 0.9969; C 0.9463 0.8893 0.4401; C 0.2042 0.2309 0.9439; H 0.8420 0.3038 0.3406; H 0.7201 0.9932 0.0399; H 0.9426 0.3302 0.2168; H 0.7612 0.9265 0.1648; H 0.8571 0.1815 0.4045; H 0.8456 0.0815 0.9835; H 0.8640 0.0432 0.4427; H 0.9970 0.1660 0.9356; H 0.0530 0.2312 0.1626; H 0.9242 0.9541 0.2335"}, "gas": {"Ru(C9H5F3N3)2(CO)2": {"search": "The learned potential OrbMol-v2 relaxed 24 shaken starts, with any groups turned, and no other isomer tried. DFT relaxed the shape that it has in the crystal's start, and the potential's lowest. The first ended lower, by 0.7 kJ/mol.", "ligand_atoms_at_bonding_distance": "Ru has 2 C and 4 N", "dipole_D": 10.3, "structure_Å": "Ru -0.322 0.037 0.630; F -3.471 4.849 -2.433; F -4.596 2.972 -2.191; F -4.354 4.325 -0.486; F 4.324 -2.941 2.724; F 2.737 -4.137 3.645; F 3.770 -4.884 1.850; O 0.294 1.386 3.279; O -2.891 -1.085 1.795; N -2.447 2.076 -0.353; N 1.621 -1.980 1.969; N -1.181 1.676 -0.256; N 0.819 -1.634 0.964; N 1.356 0.978 -0.319; N -0.584 -1.068 -1.190; C 0.051 0.880 2.265; C -1.904 -0.665 1.356; C 3.349 2.330 -1.701; C -0.699 -2.637 -3.478; C 3.661 1.215 -0.916; C -1.462 -1.469 -3.379; C 2.034 2.767 -1.773; C 0.109 -3.016 -2.415; C -1.146 3.401 -1.688; C 1.874 -3.485 0.266; C -0.357 2.438 -1.045; C 0.938 -2.505 -0.090; C 2.636 0.567 -0.239; C -1.378 -0.713 -2.218; C 1.038 2.080 -1.065; C 0.154 -2.218 -1.263; C -2.433 3.123 -1.218; C 2.261 -3.103 1.554; C -3.705 3.810 -1.571; C 3.260 -3.758 2.442; H 4.134 2.858 -2.245; H -0.743 -3.251 -4.379; H 4.683 0.849 -0.823; H -2.120 -1.146 -4.186; H 1.760 3.640 -2.366; H 0.708 -3.926 -2.456; H -0.845 4.176 -2.384; H 2.224 -4.335 -0.309; H 2.825 -0.299 0.397; H -1.962 0.199 -2.083"}}}, "run_times": ["r²SCAN single point on a molecule, to choose its spin, in VASP (45 atoms): 162 s on 16 vCPUs (AMD EPYC).", "rev-vdW-DF2 relaxation of a crystal and its cell in VASP, 2 runs (360 atoms): 4,557 to 11,008 s each on 32 vCPUs (AMD EPYC).", "single points on a crystal, up to r²SCAN+rVV10, in VASP (360 atoms): 5,645 s on 32 vCPUs (AMD EPYC).", "single points on a crystal, up to PBE0, in VASP (360 atoms): 28,347 s on 32 vCPUs (Intel Xeon).", "rev-vdW-DF2 single point on a molecule in its crystal's shape, in VASP (45 atoms): 303 s on 16 vCPUs (Intel Xeon).", "a search of a molecule's shapes, with the learned potential OrbMol-v2 (45 atoms): 119 s on 8 vCPUs (AMD EPYC).", "rev-vdW-DF2 relaxation of a molecule in VASP, 2 runs (45 atoms): 3,973 to 6,167 s each on 16 vCPUs (AMD EPYC).", "single points on a molecule, up to r²SCAN+rVV10, in VASP (45 atoms): 713 s on 16 vCPUs (AMD EPYC).", "single points on a molecule, up to PBE0, in VASP (45 atoms): 1,224 s on 16 vCPUs (AMD EPYC)."]}